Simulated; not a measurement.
{"formula": "Ba2CuO3", "space_group": "Immm", "property": "band gap", "method": {"name": "HSE06, without phonons or spin–orbit coupling", "program": "dft", "known_error": "In our tests on nine magnetic oxides of copper, HSE06's gap was always wider than the measured one, by 1.4 eV on average."}, "notes": ["Whether the gap is direct is judged in the zone of the magnetic cell, which is twice as large as the crystal's primitive cell and folds its bands.", "Excitations within a partly filled d shell can absorb light far below this gap.", "The remaining notes are on the crystal's structure and ground state.", "r²SCAN can choose the wrong magnetic order, or give one to a crystal that really has none."], "structure": {"cell": {"a": 3.802, "b": 4.105, "c": 13.09}, "sites": [["Ba", "4i", 0, 0, 0.3544], ["Cu", "2a", 0, 0, 0], ["O", "2d", 0.5, 0, 0.5], ["O", "4i", 0, 0, 0.1469]], "relaxed_in": "r²SCAN", "starting_structure": "a calculated one from the Materials Project"}, "values": {"band_gap_eV": 2.52, "gap_type": "indirect", "least_direct_gap_eV": 3.08, "sizes_of_the_largest_moments_within_atomic_spheres_μB": {"Cu": 0.61}}, "ground_state": {"method": "r²SCAN", "program": "dft", "energy_above_hull_meV_per_atom": 0, "band_gap_eV": 0.94, "magnetic_order": "antiferromagnetic"}, "run_times": {"this_property": ["HSE06 single point with band energies (12 atoms, 36 k-points, bands at 6 k-points, spin-polarised): 3.6 min on 16 vCPUs (AMD EPYC)."]}}